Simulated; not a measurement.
{"formula": "Sr2FeGeN", "space_group": "P2_1/m", "property": "magnetocrystalline anisotropy and orbital moments", "method": {"name": "r²SCAN with spin–orbit coupling, in the projected form, by second variation, summed by tetrahedra", "program": "dft", "known_error": "On 20 ferromagnetic metals in our tests, given their measured structures and orders, it had the measured easy direction for 16 and the anisotropy constant within a factor of two for 10, but another order can reverse its sign. r²SCAN has no unique form for spins that can tilt. On 60 random magnets with small cells, in the DFT code but with smearing, older PAW data and coarser k-meshes, the spin–orbit part in its multicollinear form, which we trust less, differed from the projected form's by a median of 21%, and had the other sign for 6. In the projected form, second variation came within 10% of self-consistent runs for 56 of the 58 of those that had both."}, "notes": ["The anisotropy is for 0 K, and includes the dipolar energy. We haven't tested the orbital moments against measurements.", "The remaining notes are on the crystal's structure and ground state.", "r²SCAN can give a metal moments that are too large, or that the real one lacks, and can choose the wrong order.", "r²SCAN puts the magnetic metals Cr, Fe and Co too low in energy beside many of their compounds, so this crystal's energy above the hull may be too high."], "structure": {"cell": {"a": 6.604, "b": 4.069, "c": 9.204, "beta": 111.35}, "sites": [["Sr", "2e", 0.1756, 0.25, 0.3792], ["Sr", "2e", 0.7534, 0.25, 0.9697], ["Fe", "2e", 0.2324, 0.25, 0.7521], ["Ge", "2e", 0.6204, 0.25, 0.2988], ["N", "2e", 0.0266, 0.25, 0.8299]], "relaxed_in": "r²SCAN", "starting_structure": "a calculated one from the Alexandria database"}, "values": {"anisotropy_constant_MJ_per_m3": 0.3, "anisotropy_energy_meV_per_magnetic_atom": 0.22, "easy_axis": "[1 0 −0.37]", "hard_axis": "[1 0 0.96]", "direction_is_clear_of_the_k_point_error": true, "orbital_moments_μB": {"spins along [1 0 −0.37]": {"Fe": 0.071, "Ge": 0.0, "N": -0.002}, "spins along b": {"Fe": 0.033, "Ge": 0.011, "N": 0.007}}}, "ground_state": {"method": "r²SCAN", "program": "dft", "energy_above_hull_meV_per_atom": 73, "magnetic_order": "antiferromagnetic"}, "notes_on_the_results": {"notes": ["In the calculated order, spins are parallel out to 4.07 Å, and opposed in all of the Fe–Fe pairs at 4.97 Å and in all at 5.07 Å. The real crystal's pattern can be another.", "Spin–orbit coupling is added to the collinear state by second variation. In r²SCAN the spin moments within atomic spheres are Fe ±2.24, Ge ±0.05, N ±0.06 μB.", "The easiest direction is [1 0 −0.37]. Spins along b cost 0.215 meV per magnetic atom more, and along [1 0 0.96], the hardest, 0.937. The barrier between the first two is K = 0.299 MJ/m³, to within about 0.049 from the k-points and how they are summed.", "In meV per magnetic atom, the energy along b less that along [1 0 −0.37] is made of +0.210 from spin–orbit coupling in second variation with smearing, +0.007 from removing the smearing and −0.002 from the dipolar fields between the atoms (without a sample's shape). Half the change in each element's spin–orbit energy is Sr +0.032, Fe +0.182, Ge +0.006, N −0.007. That splits what two elements cause together equally between them, and would add up to the first part if second order were exact.", "Orbital moments are means over a site's atoms, projected on orthogonalised (Löwdin) atomic orbitals, in second variation, and positive where parallel to the atom's spin.", "The dipolar part is summed over the spin density of the run without spin–orbit coupling. It leaves out each atom's field on itself, taking an atom to be all the points that lie nearest to it. With touching spheres as the atoms, it would be −0.008 meV per magnetic atom, in place of −0.002.", "In its projected form, r²SCAN sees the spin density only along the direction that is being tested, so a tilt of the spins away from that direction has no exchange field.", "The finest k-mesh has 4,860 points. The directions' energies are summed on it by tetrahedra, which have no smearing but converge more slowly with the k-mesh. The density, the spin and orbital moments and the elements' shares have a Gaussian smearing of 0.1 eV. The PAW data and the cutoff, of 561 eV, are the defaults of the DFT code."]}, "run_times": {"this_property": ["r²SCAN single point (10 atoms, 180 k-points, spin-polarised): 33 s on 8 vCPUs (Intel Xeon).", "NumPy and SciPy, dipolar sum over the spin density: 4 s on 8 vCPUs (Intel Xeon).", "r²SCAN single point with force-theorem magnetic anisotropy, continued from the converged state, 2 runs (10 atoms, 180 k-points, spin-polarised): 4.5 min (1,440-point k-mesh for the non-self-consistent bands) and 13 min (4,860-point k-mesh for the non-self-consistent bands) on 8 vCPUs (Intel Xeon).", "Together these used 2.4 vCPU-hours."]}}